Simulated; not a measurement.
{"formula": "MgIrSn", "space_group": "P4/nmm", "property": "optical response and colour of a metal", "method": {"name": "r²SCAN", "program": "dft", "known_error": "In our tests on 21 metals, its reflectance near 633 nm missed the measured one by 4 percentage points in the median, but by 19 to 28 in copper, TiN and AuAl₂, and in an earlier test by 38 in VN."}, "notes": ["The spectrum is that of independent particles, without local fields or spin–orbit coupling. The free electrons' damping isn't calculated, but taken as 0.1 eV. The transitions between bands are smeared by 0.1 eV, and their lifetimes, which would smooth peaks and dips, are left out.", "A reflectance is a flat surface's at normal incidence, and the colour is that of its mirror reflection in daylight. They and ε are means over polarisations. The film is free-standing and has that mean ε, and the sunlight is AM1.5G. The sphere is far smaller than the wavelength, and a value for a range is a mean over photon energy. The dip is the lowest clear local minimum from 390 to 750 nm, and its place is only rough.", "The lowest plasmon is taken as the first energy at which ε₁ rises through zero with an ε₂ under 2, or under 5 if that zero is sharp. The strongest peak of energy loss can lie far higher. Over 8 eV ε₁ often grazes zero, so the plasmon can be many eV wide, and another zero could have counted. Its energy hasn't been tested against measurement."], "caution": "The crystal's structure or ground state is in some doubt; see the notes after the results.", "structure": {"origin_choice": 2, "cell": {"a": 4.294, "c": 6.355}, "sites": [["Mg", "2c", 0.25, 0.25, 0.2716], ["Ir", "2a", 0.75, 0.25, 0], ["Sn", "2c", 0.25, 0.25, 0.7364]], "relaxed_in": "r²SCAN", "starting_structure": "a calculated one from the Alexandria database"}, "values": {"unscreened_plasma_energy_of_free_electrons_eV": 4.58, "least_unscreened_plasma_energy_over_polarisations_eV": 4.07, "polarisation_of_plasmon_and_onset": "across c", "lowest_plasmon_eV": 17.61, "interband_onset_eV": null, "reflectance_percent": {"450 nm": 42, "550 nm": 46, "633 nm": 51, "650 nm": 51}, "permittivity_at_633_nm": {"ε1": 3.2, "ε2": 19}, "dip_in_reflectance": {"wavelength_nm": 390, "reflectance_percent": 35}, "interband_ε2": {"0.5 eV": 13, "0.75 eV": 6.2, "1 eV": 7.2, "1.25 eV": 13, "1.5 eV": 15, "2 eV": 18, "3 eV": 8.5, "5 eV": 11}, "colour_CIELAB": {"L*": 74, "a*": 2, "b*": 5, "C*": 6}, "sunlight_absorbed_by_an_opaque_piece_percent": 51, "daylight_through_a_10_nm_film_percent": 29, "width_of_hyperbolic_range_eV": 0.0, "absorption_of_a_small_sphere_in_water_um2_per_um3": {"400 to 700 nm": 17, "700 to 1350 nm": 7.2}, "mean_interband_ε2_from_800_to_2500_nm": 10}, "ground_state": {"method": "r²SCAN", "program": "dft", "energy_above_hull_meV_per_atom": 17, "magnetic_order": "none"}, "notes_on_the_results": {"notes": ["The free electrons' plasma energy is 4.58 eV (4.8 across c and 4.1 along c). The plasmon is given for light polarised across c, where the crystal conducts best. That polarisation's ε₁ first rises through zero at 1.00 eV, but with an ε₂ of 5.8 that is too damped to count as a plasmon. The lowest zero that is sharp, or has little loss, is the plasmon at 17.61 eV.", "Up to 8 eV, the mean ε₂ of the transitions between bands has local peaks of 19 at 1.9 eV and 13 at 3.7 eV. For light polarised across c, the ε₂ of the transitions between bands is already over 1 at 0.3 eV, the lowest energy that is looked at, so no onset is given. A clear window, in which it stays under 1 just above the plasmon, is looked for only where the plasmon lies under 5 eV.", "At 633 nm, by axis, ε is 5.5 + 22i across c and −1.2 + 13i along c. Depending on the polarisation, it reflects 52% across c and 49% along c, a contrast of 3 points.", "Between 0.5 and 5 eV, a small sphere of it in water absorbs with its most prominent peak at 0.95 eV, where its cross-section for each volume is 15 μm² per μm³ and ε is −3.3 + 5.3i for the polarisation that absorbs most. By 5 eV that cross-section has risen further, to 46. The sphere's plasmon needs ε₁ near −3.5 and a small ε₂.", "From 1.60 eV to 2.25 eV, ε₁ is negative for one polarisation and positive for another, and that is the widest of several such stretches. But to count as hyperbolic it has to be larger in size than ε₂ in both, and no such range is 0.05 eV wide. Within that stretch it comes nearest at 2.00 eV, where ε is 4.5 + 21i across c and −1.2 + 12i along c.", "The remaining notes are on the crystal's structure and ground state.", "Another structure of this formula, one from OQMD in space group F-43m, lies 6 meV per atom below the crystal."]}, "run_times": {"this_property": ["r²SCAN single point with independent-particle optics (6 atoms, 490 k-points, 245-point k-mesh for the optics, 87 bands, k·p interpolation between the k-points): 66 s on 4 vCPUs (Intel Xeon)."]}}